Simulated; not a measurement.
{"formula": "GeSe", "space_group": "Pnma", "property": "core-level shift in X-ray photoemission", "of": {"line": "Ge 3d", "reference": "germanium, in space group 227"}, "method": {"name": "r²SCAN without spin–orbit coupling, with a core electron taken out of one atom in a supercell of 48 atoms, and the valence electrons relaxed (ΔSCF). Our own script subtracts the reference crystal's result", "program": "VASP 6.6.1, with our DFT code and pydefect 0.10.1 for a charged supercell's images", "known_error": "In our tests on 31 lines of mostly covalent crystals with a gap and no oxygen or halogen, it missed the measured shifts by 0.3 eV on average, usually too high, and by about 0.9 in diamond, AlN and ZnS, while in ionic oxides most shifts were about 1 eV too high."}, "notes": ["The hole leaves the supercell charged. The screening part includes a correction of +0.15 eV for its periodic images, with the electrons' permittivity of 12.1 to 13.5 that our DFT code gives in r²SCAN.", "Counted from the valence band's top, as the known error's measurements of such crystals are too, a shift tells as much of that top as of the atom's charge. Counted from the Fermi level, as most spectra are, the line would lie higher by up to that top's real distance from the conduction band. The top is r²SCAN's, whose error differs between kinds of state, so a small shift between two crystals with unlike tops may be the functional's.", "The reference is counted from its valence band's top, so the shift is higher than it would be from its Fermi level, by up to its gap. The reference's hole is corrected for its periodic images, and that is subtracted with it.", "A positive shift is a higher binding energy than the reference's. The initial-state part is from the level's depth in the ground state, and the screening part is positive where the hole is screened less well than in the reference. Satellites, vibrations and surfaces are left out.", "The level's depth is from the crystal's own cell, and the screening part from two runs of the supercell with the same settings, with the hole and without. There the hole's atom is a species of its own, and the others may have softer PAW files.", "The reference was calculated at its measured structure.", "The remaining notes are on the crystal's structure and ground state.", "A real form can lie above another if it is made at high pressure or temperature. DFT can also misrank two forms, as r²SCAN puts rutile above anatase, and hcp Co above bcc."], "caution": "The crystal's structure or ground state is in some doubt; see the notes after the results.", "values": {"binding_energy_from_the_valence_band_top_eV": 29.8, "binding_energy_shift_eV": 0.44, "initial_state_part_eV": 0.07, "screening_part_eV": 0.37, "counted_from": "the valence band's top", "reference_counted_from": "the valence band's top"}, "structure": {"cell": {"a": 10.957, "b": 3.798, "c": 4.547}, "sites": [["Ge", "4c", 0.1242, 0.25, 0.1164], ["Se", "4c", 0.3518, 0.25, 0.9896]], "relaxed_in": "r²SCAN+rVV10", "starting_structure": "a measured one from the Crystallography Open Database"}, "ground_state": {"method": "r²SCAN+rVV10", "program": "our DFT code", "energy_above_hull_meV_per_atom": 29, "magnetic_order": "none"}, "notes_on_the_results": {"notes": ["The remaining notes are on the crystal's structure and ground state.", "The crystal lies 29 meV per atom above another structure of this formula, one from Alexandria in space group R-3m.", "At its size, the gap in r²SCAN+rVV10 is typically 20 to 40% too narrow, by our tests, and can be under half the real one."]}, "run_times": {"this_property": ["Our DFT code, r²SCAN DFPT permittivity and Born charges with their ground state (8 atoms, 168 k-points, 840-point k-mesh for the density and further k-points of its own for the field's response): 94 s on 16 vCPUs (AMD EPYC).", "Our DFT code, r²SCAN DFPT permittivity and Born charges with their ground state (2 atoms, 9×9×9 k-mesh, 9×9×9 k-mesh for the density and further k-points of its own for the field's response): 6 s on 4 vCPUs (AMD EPYC).", "pydefect, image-charge correction, 2 runs: 2 to 3 s each on 4 vCPUs.", "Its runs, timed or not, include those on its reference."]}}